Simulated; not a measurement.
{"series": "the vacancy at site 99 in a stack of HfO₂/SiO₂ on Si(001), and in stacks of the same bonding, by the high-κ layer's share of Zr", "what_changes": "the high-κ layer's share of Zr", "about": "These values are gathered from the members' own records, and the series may have further members that aren't given here. A pair of members is compared in the methods that have both. The methods disagree on it if two put it in opposite orders, each by more than any stated margin, and it's otherwise too close to tell if one is within that margin. Signs are counted likewise. A percentage is null where the mean size is within the margin. Agreement between methods doesn't show that they're right.", "quantities": [{"quantity": "the formation energy of charge 0, in eV, with atoms exchanged with their elements", "methods_and_checks": ["Plane-wave PAW DFT, with waves that fade out about a cutoff of 510 eV and end at 561, the one k-point (¼, ¼, ¼) and 0.01 eV of Gaussian smearing. The meta-GGA r²SCAN and the screened hybrid HSE06 each relaxed all the atoms, at a fixed lattice. Each cell is a periodic stack of 200 to 350 atoms or so, and a charge's images are corrected for in a model of layered dielectrics. Each charge has the lowest form that a search found near that site with the charge kept at the defect. Where a level lies outside the stack's gap, one of its charges is only metastable, and may lie several eV over a form that gives its carrier to the bands. A layer's band edges are calculated apart, in the same functional on a k-mesh, and lined up by the potential at its inner atoms. They are the bulk material's, and lack a thin layer's confinement, though a monolayer's are those of the lone sheet. A crystal's have r²SCAN's shift from spin–orbit coupling, which nothing else has, and a glass's lie in the tails of its bands. Against 10 measured levels of dangling bonds at Si and SiC under SiO₂, HSE06 was 0.58 eV off on average (28% of the gap). That failed our check, as it did no better between like cases than predicting no change. On Si its +1/0 levels were on average 0.31 eV too low (28%), and its 0/−1 levels 0.13 eV too high (12%). On SiC those of a C adatom over a second-layer C, which may not be the measured centre, were 2.01 eV too high (62%). Against 46 measured levels of main-group defects in bulk crystals, placed in the middle of such stacks' channels, HSE06 gave a value for 43, and was 0.13 eV off on average (7% of the gap). That missed our marks, but beat predicting no change between like cases. Against 24 measured levels of transition metals placed likewise, HSE06 was 0.18 eV off on average (13% of the gap). That passed our check. Against 9 measured levels in insulators, which are less surely assigned, HSE06 gave a value for 7, and was 0.54 eV off on average (8% of the insulator's calculated gap), mostly too low. That missed our marks, but beat predicting no change between like cases. Against 36 measured valence offsets at insulators, HSE06 was 0.73 eV off on average (36% of their size), mostly too low. That missed our marks, but beat predicting no change between like cases. HSE06's isotropic hyperfine couplings were a median of 22% from 9 measured ones. That missed our marks, but beat predicting no change between like cases. No vacancy was annealed. An ionic glass can close up around an ionised one, so charge +2 may reach lower forms, which would raise its levels. In two bulk cells of amorphous IGZO, anneals gained 0.5 to 0.9 eV, though much of that may have been the glass's own ageing."], "members": [{"member": "0%: a vacancy of O, 0.1 Å into the amorphous SiO₂ from interface 1, the upper (001) face of Si under SiO₂ (at O99, which was bonded to two Si), from the valence edge of Si", "note": "In r²SCAN the search found a lower electronic state for charge −2, whose energy is given without a relaxation of its own.", "HSE06": 4.45, "HISS": 4.82, "r²SCAN": 4.63}, {"member": "48%: a vacancy of O, 0.1 Å into the amorphous SiO₂ from interface 1, the upper (001) face of Si under SiO₂ (at O99, which was bonded to two Si), from the valence edge of Si", "HSE06": 4.45, "HISS": 4.82, "r²SCAN": 4.63}, {"member": "100%: a vacancy of O, 0.1 Å into the amorphous SiO₂ from interface 1, the upper (001) face of Si under SiO₂ (at O99, which was bonded to two Si), from the valence edge of Si", "HSE06": 4.45, "HISS": 4.82, "r²SCAN": 4.62}], "agreement": {"margin": 0.05, "all methods": {"on_each_member's_sign": {"agree": 3, "disagree": 0}, "on_each_pair's_order": {"agree": 0, "disagree": 0, "too_close_to_tell": 3}}, "HISS against HSE06": {"on_each_member's_sign": {"agree": 3, "disagree": 0}, "on_each_pair's_order": {"agree": 0, "disagree": 0, "too_close_to_tell": 3}, "mean_difference": 0.37, "mean_absolute_difference_as_percent_of_the_mean_size": 8.3, "mean_absolute_difference_in_changes_between_members_as_percent_of_their_mean_size": null}, "r²SCAN against HSE06": {"on_each_member's_sign": {"agree": 3, "disagree": 0}, "on_each_pair's_order": {"agree": 0, "disagree": 0, "too_close_to_tell": 3}, "mean_difference": 0.177, "mean_absolute_difference_as_percent_of_the_mean_size": 4.0, "mean_absolute_difference_in_changes_between_members_as_percent_of_their_mean_size": null}}}]}